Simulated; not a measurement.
{"formula": "Zn2Sn", "space_group": "Imm2", "property": "band gap", "method": {"name": "HSE06, without phonons or spin–orbit coupling", "program": "dft", "known_error": "In our tests HSE06 closed several narrow gaps, of up to 0.3 eV, and an optical one of 0.75 eV. A zero can also be false where the real crystal has a lower symmetry."}, "notes": ["The remaining notes are on the crystal's structure and ground state.", "r²SCAN puts grey tin, the reference for Sn, about 0.1 eV per atom too far below white tin, the metal (against the real difference in Mehl et al., arXiv:2010.07168). So a metal's formation energy can be about 0.1 eV too high for each Sn atom, as our fit to measured intermetallics also finds, with a wide scatter. That changes its energy above the hull only where elemental Sn is a competing phase."], "structure": {"cell": {"a": 4.251, "b": 11.808, "c": 4.657}, "sites": [["Zn", "2a", 0, 0, 0], ["Zn", "2b", 0, 0.5, 0.1745], ["Zn", "4d", 0, 0.1137, 0.5037], ["Sn", "4d", 0, 0.3366, 0.6371]], "relaxed_in": "r²SCAN", "starting_structure": "a calculated one from the Alexandria database"}, "values": {"band_gap_eV": 0.0, "band_gap_with_spin_orbit_eV": null}, "ground_state": {"method": "r²SCAN", "program": "dft", "energy_above_hull_meV_per_atom": 94, "band_gap_eV": 0.0, "band_gap_with_spin_orbit_eV": 0.0, "magnetic_order": "none"}, "notes_on_the_results": {"notes": ["HSE06 with spin–orbit coupling wasn't run, since so plain a metal would have no gap with it either.", "The remaining notes are on the crystal's structure and ground state.", "The crystal's relaxation began in space group P1 with 6 atoms in the primitive cell, and ended within 0.03 Å of the higher symmetry of space group Imm2."]}, "run_times": {"this_property": ["HSE06 single point with band energies (6 atoms, 144 k-points, bands at 10 k-points): 22 s on 16 vCPUs (AMD EPYC)."]}}